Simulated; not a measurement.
{"formula": "Ta2Pt3Se8", "space_group": "Pbam", "property": "band gap under pressure", "method": {"name": "r²SCAN, from cells of slightly less and more volume with the shape and atoms relaxed, at 0 K", "program": "dft", "known_error": "In our tests of r²SCAN on nine mostly stiff crystals without moments, the gap's dE/d ln V was on average 1.0 eV from the measured one and its dE/dP 7 meV per GPa, though a soft crystal's error per GPa can be many times that."}, "notes": ["The slopes leave out spin–orbit coupling, which can change them."], "caution": "Some of these results are doubtful; see the notes after them.", "structure": {"cell": {"a": 11.07, "b": 15.297, "c": 3.587}, "sites": [["Pt", "2a", 0, 0, 0], ["Pt", "4g", 0.1441, 0.2778, 0], ["Ta", "4h", 0.2006, 0.8749, 0.5], ["Se", "4g", 0.0308, 0.8418, 0], ["Se", "4g", 0.2216, 0.9996, 0], ["Se", "4h", 0.0667, 0.3747, 0.5], ["Se", "4h", 0.2347, 0.7085, 0.5]], "relaxed_in": "r²SCAN", "starting_structure": "a calculated one from the Materials Project"}, "values": {"gap_slope_with_pressure_meV_per_GPa": -44.8, "gap_slope_with_log_volume_eV": 1.2, "least_direct_gap_slope_with_log_volume_eV": 0.6, "hydrostatic_bulk_modulus_GPa": 26.7}, "ground_state": {"method": "r²SCAN", "program": "dft", "energy_above_hull_meV_per_atom": 0, "band_gap_eV": 0.86, "band_gap_with_spin_orbit_eV": 0.81, "magnetic_order": "none"}, "notes_on_the_results": {"notes": ["With 2% less and more volume (steps of 0.02 in ln V), and the shape and atoms relaxed, the pressure changes by +0.57 and −0.50 GPa, which is a bulk modulus of 26.7 GPa. Each 1% of volume changes a by 0.57%, b by 0.31% and c by 0.12%.", "The r²SCAN gap changes by −24 meV when squeezed and by +24 meV when stretched, so dE/d ln V is 1.20 eV and dE/dP is −44.8 meV per GPa.", "The least direct gap changes by −12 meV when squeezed and by +13 meV when stretched, so its dE/d ln V is 0.60 eV and its dE/dP is −22.6 meV per GPa.", "A slope of under 1 eV in the volume is within the method's error, so even its sign is unsure.", "The remaining notes are on the crystal's structure and ground state.", "At its size, the gap in r²SCAN is typically 20 to 40% too narrow, by our tests, and can be under half the real one."]}, "run_times": {"this_property": ["r²SCAN relaxation in a fixed cell, 6 runs (26 atoms, 72 k-points): from 27 s (3 steps) to 80 s (6 steps) on 16 vCPUs (AMD EPYC), summing to 5.2 min.", "r²SCAN single point with band energies, 3 runs (26 atoms, 40 k-points, bands at 27 k-points): 15 to 19 s each on 16 vCPUs (AMD EPYC), summing to 50 s.", "Together these used 96 vCPU-minutes."]}}